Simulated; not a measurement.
{"formula": "YZrZn17", "space_group": "R3m", "property": "optical response and colour of a metal", "method": {"name": "r²SCAN", "program": "dft", "known_error": "In our tests on 21 metals, its reflectance near 633 nm missed the measured one by 4 percentage points in the median, but by 19 to 28 in copper, TiN and AuAl₂, and in an earlier test by 38 in VN."}, "notes": ["The spectrum is that of independent particles, without local fields or spin–orbit coupling. The free electrons' damping isn't calculated, but taken as 0.1 eV. The transitions between bands are smeared by 0.1 eV, and their lifetimes, which would smooth peaks and dips, are left out.", "A reflectance is a flat surface's at normal incidence, and the colour is that of its mirror reflection in daylight. They and ε are means over polarisations. The film is free-standing and has that mean ε, and the sunlight is AM1.5G. The sphere is far smaller than the wavelength, and a value for a range is a mean over photon energy.", "The lowest plasmon is taken as the first energy at which ε₁ rises through zero with an ε₂ under 2, or under 5 if that zero is sharp. The strongest peak of energy loss can lie far higher. Over 8 eV ε₁ often grazes zero, so the plasmon can be many eV wide, and another zero could have counted. Its energy hasn't been tested against measurement."], "structure": {"cell": {"a": 8.778, "c": 12.856}, "sites": [["Y", "3a", 0, 0, -0.0005], ["Zr", "3a", 0, 0, 0.3318], ["Zn", "3a", 0, 0, 0.5608], ["Zn", "3a", 0, 0, 0.7608], ["Zn", "9b", 0.1652, 0.8348, 0.1489], ["Zn", "9b", 0.169, 0.831, 0.4986], ["Zn", "9b", 0.1753, 0.8247, 0.8451], ["Zn", "18c", 0.0358, 0.367, 0.331]], "relaxed_in": "r²SCAN", "starting_structure": "a calculated one from the Alexandria database"}, "values": {"unscreened_plasma_energy_of_free_electrons_eV": 3.99, "least_unscreened_plasma_energy_over_polarisations_eV": 3.91, "polarisation_of_plasmon_and_onset": "none, as they are those of the mean ε", "lowest_plasmon_eV": 13.0, "interband_onset_eV": null, "reflectance_percent": {"450 nm": 61, "550 nm": 57, "633 nm": 57, "650 nm": 58}, "permittivity_at_633_nm": {"ε1": 4.2, "ε2": 29}, "interband_ε2": {"0.5 eV": 65, "0.75 eV": 59, "1 eV": 42, "1.25 eV": 31, "1.5 eV": 27, "2 eV": 28, "3 eV": 28, "5 eV": 5.9}, "colour_CIELAB": {"L*": 80, "a*": 2, "b*": -4, "C*": 4}, "sunlight_absorbed_by_an_opaque_piece_percent": 39, "daylight_through_a_10_nm_film_percent": 15, "width_of_hyperbolic_range_eV": 0.0, "absorption_of_a_small_sphere_in_water_um2_per_um3": {"400 to 700 nm": 8.6, "700 to 1350 nm": 4.4}, "mean_interband_ε2_from_800_to_2500_nm": 44}, "ground_state": {"method": "r²SCAN", "program": "dft", "energy_above_hull_meV_per_atom": 3, "magnetic_order": "none"}, "notes_on_the_results": {"notes": ["The free electrons' plasma energy is 3.99 eV (3.9 across c and 4.1 along c). The mean ε₁ first rises through zero at 1.33 eV, but with an ε₂ of 29 that is too damped to count as a plasmon. The lowest zero that is sharp, or has little loss, is the plasmon at 13.00 eV.", "The mean ε₂ of the transitions between bands is already over 1 at 0.3 eV, the lowest energy that is looked at, so no onset is given. A clear window, in which it stays under 1 just above the plasmon, is looked for only where the plasmon lies under 5 eV.", "At 633 nm, depending on the polarisation, it reflects 58% across c and 55% along c, a contrast of 3 points.", "The absorption of a small sphere of it in water has no strong, clear peak between 0.5 and 5 eV, but rises to 51 μm² per μm³ by 5 eV. The sphere's plasmon needs ε₁ near −3.5 and a small ε₂.", "From 1.31 eV to 1.37 eV, ε₁ is negative for one polarisation and positive for another. But to count as hyperbolic it has to be larger in size than ε₂ in both, and no such range is 0.05 eV wide. Within that stretch it comes nearest at 1.34 eV, where ε is 0.84 + 30i across c and −0.97 + 27i along c."]}, "run_times": {"this_property": ["r²SCAN single point with independent-particle optics (19 atoms, 200 k-points, 212 bands, k·p interpolation between the k-points): 4.1 min on 4 vCPUs (AMD EPYC)."]}}